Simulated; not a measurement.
{"formula": "C15H17N3O5", "space_group": "P2_1", "property": "effective masses", "method": {"name": "r²SCAN+rVV10 without spin–orbit coupling or phonons, as the bare bands' conductivity masses, averaged over each edge's carriers at 300 K", "program": "The DFT code and BoltzTraP2 26.3.1"}, "notes": ["A carrier's mass is the harmonic mean over directions.", "The distance to the next band is the least at one k-point, among the states within 0.1 eV of the edge.", "A density-of-states mass gives the effective density of states at 300 K, and can lie under the conductivity mass where a band isn't parabolic.", "Values are capped at 50 mₑ. A heavier mass is only rough, and the interpolation's noise can make it far too light.", "Coordinates of k are in the reciprocal axes of the conventional cell.", "The remaining notes are on the crystal's structure and ground state.", "In a crystal of molecules, the gap in r²SCAN+rVV10 was typically 35 to 45% narrower than by G₀W₀ in our tests."], "caution": "The crystal's structure or ground state is in some doubt; see the notes after the results.", "structure": {"cell": {"a": 8.506, "b": 8.989, "c": 9.906, "beta": 107.92}, "sites": [["C", "2a", -0.0076, 0.0513, 0.2347], ["C", "2a", 0.0301, 0.9441, 0.1478], ["C", "2a", 0.0849, 0.1812, 0.2676], ["C", "2a", 0.1587, 0.9685, 0.0919], ["C", "2a", 0.2139, 0.2059, 0.2115], ["C", "2a", 0.25, 0.0999, 0.1228], ["C", "2a", 0.2624, 0.1344, 0.6623], ["C", "2a", 0.2817, 0.9039, 0.5215], ["C", "2a", 0.3, 0.9669, 0.6678], ["C", "2a", 0.3401, 0.5, 0.5784], ["C", "2a", 0.3556, 0.7522, 0.5237], ["C", "2a", 0.3686, 0.1873, 0.8083], ["C", "2a", 0.3723, 0.1347, 0.0463], ["C", "2a", 0.3963, 0.558, 0.0114], ["C", "2a", 0.4781, 0.5907, 0.167], ["H", "2a", 0.0425, 0.3429, 0.8783], ["H", "2a", 0.1093, 0.5342, 0.7228], ["H", "2a", 0.0564, 0.2631, 0.3371], ["H", "2a", 0.1498, 0.897, 0.463], ["H", "2a", 0.186, 0.8877, 1.0208], ["H", "2a", 0.2207, 0.9065, 0.7186], ["H", "2a", 0.2856, 0.3077, 0.2352], ["H", "2a", 0.2465, 0.4299, 0.6001], ["H", "2a", 0.31, 0.4655, -0.0015], ["H", "2a", 0.3078, 0.1852, 0.5818], ["H", "2a", 0.3506, 0.4759, 0.4739], ["H", "2a", 0.3268, 0.6566, 0.9599], ["H", "2a", 0.3406, 0.978, 0.4646], ["H", "2a", 0.3895, 0.6458, 0.2107], ["H", "2a", 0.399, 0.3057, 0.814], ["H", "2a", 0.4408, 0.2379, 0.0857], ["H", "2a", 0.4593, 0.4839, 0.6589], ["O", "2a", 0.2762, 0.1524, 0.9021], ["O", "2a", 0.2837, 0.6505, 0.5839], ["O", "2a", 0.4651, 0.7225, 0.4736], ["O", "2a", 0.4677, 0.9548, 0.7553], ["O", "2a", 0.5138, 0.5177, 0.9414], ["N", "2a", -0.0022, 0.6167, 0.3105], ["N", "2a", 0.0877, 0.1746, 0.6242], ["N", "2a", 0.0947, 0.5739, 0.263]], "relaxed_in": "r²SCAN+rVV10", "starting_structure": "a measured one from the Crystallography Open Database"}, "values": {"electron_mass_mₑ": 16, "electron_masses_by_direction_mₑ": {"at 3° from c": 9.8, "along b": 13, "at 3° from the normal to the bc plane": "over 50"}, "electron_density_of_states_mass_mₑ": 11, "effective_density_of_conduction_states_at_300_K_per_cm3": 8.6e+20, "conduction_bottom_at": "zone-boundary point k = (0.5, 0, 0)", "distance_to_the_next_conduction_band_eV": 0.0, "hole_mass_mₑ": 7.1, "hole_masses_by_direction_mₑ": {"at 5° from [101]": 3.3, "at 4° from [10−1]": 15, "along b": 18}, "hole_density_of_states_mass_mₑ": 8.5, "effective_density_of_valence_states_at_300_K_per_cm3": 6.2e+20, "valence_top_at": "Γ", "distance_to_the_next_valence_band_eV": 0.0}, "ground_state": {"method": "r²SCAN+rVV10", "program": "dft", "energy_above_hull_meV_per_atom": 295, "magnetic_order": "none"}, "notes_on_the_results": {"notes": ["The conduction band comes within 0.02 eV of its bottom at Γ too.", "Electrons, whose edge lies at the zone-boundary point k = (0.5, 0, 0): 9.80 mₑ at 3° from c, 13.3 along b and 84 at 3° from the normal to the bc plane, with a harmonic mean of 15.9. Their band comes within 0.02 eV of that edge at Γ, where the gap counts as direct. Their density-of-states mass, with all bands and valleys, is 10.6 mₑ. At the edge's own wavevector, the next band lies 0.10 eV higher. Among the states within 0.1 eV of the edge, that vertical distance falls to zero.", "The remaining notes are on the crystal's structure and ground state.", "The crystal's relaxation moved far from the starting structure.", "Its volume ends 9% smaller and its cell's c ends 10% shorter than in the measured structure from which it began. The calculation leaves out thermal and zero-point expansion."], "on_the_method": {"known_error": "We have no test on crystals of molecules or on bands as narrow as its electrons' and holes', whose masses depend strongly on the functional, and whose real carriers often hop as small polarons."}}, "run_times": {"this_property": ["r²SCAN+rVV10 single point with band energies, 6 runs (80 atoms, 16 k-points): from 13 s (bands at 2 k-points) to 5.1 min (bands at 320 k-points) on 16 vCPUs (Intel Xeon), summing to 15 min.", "BoltzTraP2, band interpolation and Boltzmann transport (80 atoms, 12 bands, 182 irreducible k-points): 4 s on 4 vCPUs (AMD EPYC).", "Together these used 4.0 vCPU-hours."]}}